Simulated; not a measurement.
{"formula": "MnAmSbO6", "space_group": "P-31c", "property": "magnetic ordering temperature, exchange couplings and magnons", "method": {"name": "r²SCAN+U (U = 1.7 eV on Mn) fit to collinear orders' energies, with a classical Monte Carlo", "program": "The DFT code and UppASD 6.0.2", "known_error": "On oxides and fluorides with a U it was mostly too low, and came within a quarter of the measured ordering temperature for 7 of 9 in our first test but only 1 of 11 in a second, where it gave 0.1 to 2 times the measured one, and it was far too high for a ferromagnetic iodide."}, "notes": ["The couplings are from the energies of collinear orders, with the relaxed crystal held. 15 runs were made, in cells of up to 36 atoms. The k-meshes have 54 to 108 points. The order's distortion, which is averaged out of the structure, is left out of these runs too. It lowers the calculated order, so the model can understate that order's stability and its ordering temperature.", "The Curie–Weiss temperature is much rougher than an ordering temperature, and can have the wrong sign where couplings compete.", "With a U the couplings and magnons may still be too strong. Classical spins order too low, which can hide that in the temperature.", "The remaining notes are on the crystal's structure and ground state.", "Nearly all the compounds of Am from which the hull is built are copies of like elements' compounds, so a missing competing phase is likelier than usual.", "A partly filled 5f shell has several states in r²SCAN, and a calculation can end in one that is up to 0.1 eV per atom above the lowest, with another gap and another ranking of the magnetic orders. In our tests against measurement, r²SCAN bound trivalent americium too weakly, by about 0.8 eV for each Am atom, and tetravalent by 0.4. So it can make americium divalent where it really isn't.", "The ground state's moments on americium are the spins alone, without the orbital moments that spin–orbit coupling brings. In trivalent americium, the usual kind, the orbital moment cancels the spin, so americium may really have no moment.", "r²SCAN puts the filled 5f levels of americium too high and the empty ones too low, so the real gap may be much wider than r²SCAN's, as it was by 1.5 to 2 eV in our tests of three dioxides.", "The ground state's two gaps alone don't show whether spin–orbit coupling has inverted the bands.", "With spin–orbit coupling a gap in r²SCAN+U is usually too narrow, unless the bands are inverted, so it needn't be nearer the real one than the gap without.", "r²SCAN+U can choose the wrong magnetic order, or give one to a crystal that really has none."], "caution": "The crystal's structure or ground state is in some doubt; see the notes after the results.", "values": {"curie_temperature_K": null}, "structure": {"cell": {"a": 5.113, "c": 10.132}, "sites": [["Mn", "2c", "1/3", "2/3", 0.25], ["Am", "2b", 0, 0, 0], ["Sb", "2d", "2/3", "1/3", 0.25], ["O", "12i", 0.0099, 0.3724, 0.1435]], "relaxed_in": "r²SCAN+U (U = 1.7 eV on Mn)", "starting_structure": "a guess, made by putting other elements into another crystal's structure, with its cell estimated from like compounds, by learned potentials and a fit to DFT's volumes"}, "ground_state": {"method": "r²SCAN+U", "program": "dft", "energy_above_hull_meV_per_atom": 18, "magnetic_order": "ferromagnetic"}, "notes_on_the_results": {"notes": ["Because of the f moments of Am, none of the figures below is given as a value.", "They are fitted to E = −Σ J e·e over pairs of unit vectors, so a positive J favours parallel spins. There are 8 couplings, out to 7.8 Å, which take in those of longer bonds. Of the couplings, 1 is too small to tell from none, and taken as none. The fit has no separate term for one bond within that reach, at 7.20 Å, so its coupling is either missing or taken in by others. The fit misses the energies by 1.1 meV per spin, where those energies span 29 meV per spin. With only 7 of the couplings it misses by 1.7, so the others may be standing in for something else, and the results are rough. The spins are Mn 3.0 and Am 6.0 μB, by the orders' net moments. Spin–orbit coupling is left out, and the functional describes the f moments of Am badly, so what follows may be far from the truth.", "The chief couplings in meV, each with the first atom's number of such neighbours: Mn–Am +3.97 (6 at 3.89 Å), +0.73 (6 at 6.42 Å); Mn–Mn −0.87 (6 at 5.11 Å), −0.65 (6 at 5.86 Å), +0.52 (6 at 7.78 Å); Am–Am +1.08 (6 at 5.11 Å), +0.76 (6 at 7.20 Å).", "All of one atom's couplings add up to: Mn +22.2, Am +39.2 meV.", "In the model this order is stable against every small turn, so no spiral, canting or other order lies lower.", "In a classical Monte Carlo (UppASD) it orders at 99 K, against 124 K in mean field. The Curie–Weiss temperature is +117 K for these classical spins.", "Magnons, by UppASD's linear spin-wave theory without anisotropy: their band is 28 meV wide, and the stiffness D of ħω = Dq² is 52 meV Å². That is an exchange stiffness A of 1.6 pJ/m.", "With the same couplings, quantum spins that all had one S would have mean-field and Curie–Weiss temperatures (S + 1)/S times as large as these classical ones. But the model's moments differ in size, and if the real spins do too, no such factor holds.", "The remaining notes are on the crystal's structure and ground state.", "A distortion to a lower symmetry strains the crystal by up to 0.8% and shifts atoms by up to 0.03 Å, which is averaged out in the structure that is given."]}, "run_times": {"this_property": ["r²SCAN+U single point, 10 runs (spin-polarised): from 1.8 min to 9.8 min (both of those: 36 atoms, 54 k-points) on 16 vCPUs, summing to 47 min.", "r²SCAN+U single point, 4 runs (36 atoms, 54 k-points, spin-polarised): 6.7 to 8.6 min each on 32 vCPUs (Intel Xeon), summing to 30 min.", "r²SCAN+U single point (18 atoms, 108 k-points, spin-polarised): 8.1 min on 4 vCPUs (Intel Xeon).", "UppASD, classical Heisenberg Monte Carlo temperature scan with the model's ground state and spin waves (4 spins and 54 couplings per cell, supercells of some thousands of spins): 27 s on 16 vCPUs (AMD EPYC).", "Together these used 29 vCPU-hours."]}}